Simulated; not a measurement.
{"subject": "Diffusion of one V adatom on bare CoSi₂(111), ending in a Si–Co–Si trilayer", "series": ["Adatoms on bare CoSi₂(111), ending in a Si–Co–Si trilayer, in which the adatom changes", "V adatoms on bare faces of compounds and semiconductors, in which the substrate changes"], "substrate": "The cell has Co₂₇Si₅₄ and one adatom, in 11.26 × 11.26 Å at 120°, and is 23.1 Å high. The slab was cut from the bulk crystal, with 3 Si–Co–Si trilayers. The lowest is held at the bulk's places. Its lattice constants are r²SCAN+rVV10's. The clean slab was relaxed in each semilocal method, also from one random shake, which found nothing lower by over 0.02 eV.", "method": {"r²SCAN+rVV10": "Plane-wave PAW in the DFT code, with a cutoff of 510 eV (the middle of a smooth one), 3 × 3 k-points centred on Γ, Gaussian smearing of 0.15 eV extrapolated to zero, and a dipole correction. Spin is collinear, with a free moment. Each site and saddle is converged to 0.03 eV/Å on DFT's own forces, and each saddle's DFT curvature along its path is negative or nearly zero, unless a doubt says otherwise. Forces had an SCF tolerance of 1e-6 eV an atom, which is looser than the default. Each energy had the default, and the program's search for lower electronic states.", "rev-vdW-DF2": "Converged in the same way in the same cell, with a cutoff of 420 eV. Its points began at r²SCAN+rVV10's, and it had no search of its own for other sites or paths.", "RPBE": "Converged in the same way in the same cell, with a cutoff of 420 eV. Its points began at r²SCAN+rVV10's, and it had no search of its own for other sites or paths.", "search": "The learned potential PET-OMat-S v1.0.0, corrected to this case's 14 r²SCAN+rVV10 points, proposed the structures. From 7 unlike places it found 2 sites and traced 2 paths between sites. Exchange with the surface's atoms isn't covered. Every energy here is DFT's, but which sites a saddle joins, and the stability of each point in other directions, rest on that corrected potential.", "left_out": "The energies have no zero-point or thermal part, and no spin–orbit coupling. The cell is neutral, and the surface has no defects but those named."}, "known_errors": ["Against 87 measured barriers on flat faces, mostly of metals, r²SCAN+rVV10's median error is 26% (0.08 eV), more often too high than too low, which misses our mark of 20%. Between cases that share an adatom or a substrate and differ by over 0.1 eV, it has the right order in 169 of 186 pairs, with a mean error of 47% of the mean difference. The measurements have errors too, and those of different laboratories sometimes differ severalfold. Only 9 of them aren't on metals (Ge(001), Si(001), TiO2(110), graphene), and there the median error is 31% (0.09 eV), or 26% in PBEsol.", "Against 26 measured adsorption energies of metal atoms, nearly all on metals, r²SCAN+rVV10's median error is 26% (0.53 eV; always guessing the measured median gives 15%), and it binds too strongly in 21. That misses our mark of 10%.", "A harder search from other starts, begun on another potential, was made for 19 random cases of this sort (4 slower ones, on the less symmetric faces above all, had not ended, and may do worse). It changed 1 of 18 barriers by over 0.03 eV (+0.12 eV), and 3 more had a value in only one of the searches. Rearranged structures are only met by chance, and it met one over 0.1 eV below the usual search's lowest in 4 of those cases. In one its lowest site was 0.1 eV (3%) lower.", "Thicker or wider slabs of this sort weren't tried with an adatom."], "meanings": "An adsorption energy is from the clean slab and the free atom, and is negative where the atom binds. A barrier for hopping is the highest saddle on the lowest route that was found from the adatom's lowest site to a copy of it, less that site's energy. A structure counts as rearranged, and not as a site, if an atom of the slab has left its place, or if the adatom lies over 2 Å below where it would touch the slab from above (by covalent radii).", "energies_eV": {"barrier for hopping, in the easiest direction": {"r²SCAN+rVV10": 1.743, "rev-vdW-DF2": 1.858, "RPBE": 1.823}, "adsorption energy": {"r²SCAN+rVV10": -5.714, "rev-vdW-DF2": -5.929, "RPBE": -5.344}}, "agreement_between_methods": ["The barrier for hopping spans 0.115 eV among these 3 methods, or 6% of their mean size.", "The adsorption energy spans 0.585 eV among these 3 methods, or 10% of their mean size.", "They agree on the sign of each energy that more than one of them gives."], "rates_per_second": {"about": "At 25, 100, 250 and 400 °C, for crossing one copy of that saddle from the site that its barrier counts from, by transition-state theory with no tunnelling or recrossing. Every method takes r²SCAN+rVV10's prefactors, which treat the adatom alone, on a held slab, as a quantum harmonic oscillator. The prefactors haven't been checked against measurements, and an error of 0.1 eV in a barrier changes a rate 49-fold at 25 °C and 5.6-fold at 400 °C.", "hopping, in the easiest direction": {"prefactor": "2.0e13, 1.9e13, 1.8e13, 1.8e13 (from vibrations of 7.6, 7.6 and 8.1 THz at the site, and 4.9 and 5.5 THz across the saddle)", "r²SCAN+rVV10": "6.9e-17, 5.5e-11, 3.0e-4, 1.6e0", "rev-vdW-DF2": "7.9e-19, 1.5e-12, 2.3e-5, 2.2e-1", "RPBE": "3.1e-18, 4.6e-12, 5.0e-5, 4.1e-1", "fastest_over_slowest": "88, 36, 13, 7.3"}}, "routes_in_r²SCAN+rVV10": {"barrier for hopping, in the easiest direction": "Routes of this height span the whole plane. On the corrected potential one of them has 2 moves, of 2.3 and 2.3 Å, and advances by (-1.9, -3.2) Å."}, "sites_and_saddles_in_r²SCAN+rVV10": {"lowest site": {"nearest_neighbours_A": "1 Si at 2.34, 3 Si at 2.41, 2 Co at 2.47, 1 Co at 2.48", "height_over_the_clean_slab's_outermost_atom_A": 0.72, "most_displaced_atom_of_the_slab": "Si, by 0.25 Å", "adatom's_Bader_charge_e": 0.96, "adatom's_Hirshfeld_moment_muB": 0.0, "change_in_the_work_function_eV": -0.52, "atoms_around_the_adatom_A": "V 0.00 0.00 0.00; Si 0.00 0.00 -2.34; Si 2.04 1.17 -0.55; Si -2.04 1.17 -0.55; Si 0.00 -2.35 -0.55; Co 0.00 2.10 -1.30; Co 1.82 -1.05 -1.30; Co -1.82 -1.05 -1.30"}, "saddle of the hop": {"energy_over_the_lowest_site_eV": 1.743, "nearest_neighbours_A": "1 Co at 2.22, 2 Si at 2.51", "height_over_the_clean_slab's_outermost_atom_A": 1.48, "most_displaced_atom_of_the_slab": "Si, by 0.11 Å", "adatom's_Bader_charge_e": 0.88, "adatom's_Hirshfeld_moment_muB": 2.67, "cell's_moment_muB": 1.73, "change_in_the_work_function_eV": -0.95, "adatom's_rough_share_of_the_motion_along_the_path": 0.92, "atoms_around_the_adatom_A": "V 0.00 0.00 0.00; Co -0.60 -0.35 -2.11; Si -0.63 1.93 -1.48; Si 1.35 -1.51 -1.48; Si -2.49 -1.44 -1.42; Si 1.27 0.74 -2.97; Co 1.29 2.89 -2.14; Co 3.15 -0.33 -2.14; Si -2.47 0.73 -2.96; Si -0.60 -2.51 -2.96; Si 3.19 1.84 -1.49"}, "other site 1": {"energy_over_the_lowest_site_eV": 1.648, "nearest_neighbours_A": "1 Co at 2.17", "height_over_the_clean_slab's_outermost_atom_A": 1.48, "most_displaced_atom_of_the_slab": "Si, by 0.08 Å", "adatom's_Bader_charge_e": 0.89, "adatom's_Hirshfeld_moment_muB": 2.62, "cell's_moment_muB": 1.73, "change_in_the_work_function_eV": -1.0, "atoms_around_the_adatom_A": "V 0.00 0.00 0.00; Co 0.00 0.00 -2.17; Si 0.00 2.23 -1.44; Si 1.93 -1.11 -1.44; Si -1.93 -1.11 -1.44; Si 1.87 1.08 -2.97; Si -1.88 1.08 -2.97; Si 0.00 -2.17 -2.97"}}, "clean_surface": {"work_function_eV": {"r²SCAN+rVV10": 5.36, "rev-vdW-DF2": 5.28, "RPBE": 5.04}}, "free_atom": {"moment_muB": {"r²SCAN+rVV10": 5.0, "rev-vdW-DF2": 5.0, "RPBE": 5.0}, "has_fractional_occupations_in": ["rev-vdW-DF2"], "note": "Each is that method's lowest state, while the real atom has 3 unpaired electrons (by ASE's table)."}, "run_times": ["r²SCAN+rVV10 relaxation of a clean slab (81 atoms): 831 s on 16 vCPUs (AMD EPYC).", "search for sites and paths on the learned potential PET-OMat-S v1.0.0 (82 atoms): 111 s on 8 vCPUs (AMD EPYC).", "r²SCAN+rVV10 single points that steer the search in the DFT code, 4 runs (82 atoms): 13 to 27 s each on one H100.", "search for sites and paths on the learned potential PET-OMat-S v1.0.0, corrected to the DFT points so far, 3 runs (82 atoms): 89 to 181 s each on 8 vCPUs (AMD EPYC, Intel Xeon).", "r²SCAN+rVV10 points that settle a minimum, and its search for lower states, in the DFT code, 2 runs (82 atoms): 36 to 49 s each on one H100.", "r²SCAN+rVV10 points that settle a saddle, and its search for lower states, in the DFT code (82 atoms): 43 s on one H100.", "r²SCAN+rVV10 single point of a clean slab, with the search for lower states, in the DFT code (81 atoms): 349 s on 16 vCPUs (AMD EPYC).", "r²SCAN+rVV10 states of a free atom in the DFT code (1 atoms): 96 s on 8 vCPUs (AMD EPYC).", "r²SCAN+rVV10 single points for the adatom's vibrations in the DFT code, 2 runs (82 atoms): 25 to 40 s each on one H100.", "rev-vdW-DF2 relaxation of a clean slab, 2 runs (81 atoms): 42 to 301 s each on 16 vCPUs (AMD EPYC).", "rev-vdW-DF2 single point of a clean slab, with the search for lower states, in the DFT code (81 atoms): 312 s on 16 vCPUs (AMD EPYC).", "rev-vdW-DF2 states of a free atom in the DFT code (1 atoms): 48 s on 8 vCPUs (AMD EPYC).", "rev-vdW-DF2 points that settle a minimum, and its search for lower states, in the DFT code (82 atoms): 41 s on one H100.", "rev-vdW-DF2 points that settle a saddle, and its search for lower states, in the DFT code (82 atoms): 42 s on one H100.", "RPBE relaxation of a clean slab, 2 runs (81 atoms): 31 to 265 s each on 16 vCPUs (AMD EPYC, Intel Xeon).", "RPBE single point of a clean slab, with the search for lower states, in the DFT code (81 atoms): 216 s on 16 vCPUs (AMD EPYC).", "RPBE states of a free atom in the DFT code (1 atoms): 31 s on 8 vCPUs (AMD EPYC).", "RPBE points that settle a minimum, and its search for lower states, in the DFT code (82 atoms): 29 s on one H100.", "RPBE points that settle a saddle, and its search for lower states, in the DFT code (82 atoms): 31 s on one H100."]}